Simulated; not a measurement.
{"formula": "Ga5P3Te2S", "space_group": "Pmm2", "property": "orbital make-up of the electronic states", "method": {"name": "r²SCAN, with Löwdin's projections of the states", "program": "our DFT code", "known_error": "In our tests on 61 crystals, our DFT code and VASP agreed within 0.05 eV on a centre and 1 point on a share nine times in ten, but another choice of orbitals often changes a share by 10 to 60% of itself, and typically moves a centre by 0.1 eV, or by 0.3 for an early metal's d and 0.7 for a metal's p."}, "notes": ["Our DFT code projects the states on free atoms' orbitals, made orthogonal by Löwdin's method, and our own script averages over energy, so counts and shares are approximate.", "A shell's centre is the mean energy of the middle 80% of its filled states, over all its element's atoms, and its marks are the means around their 10% and 90% points. Its count includes its share of the bonds, so a formally empty shell has one too.", "Energies are from the valence-band top, and states are counted down to −17 eV. A shell may have gaps between its marks, so its centre is a mean and needn't be a level. Weight in a distant band can pull a mark far out, and the centre too.", "The shares of the highest filled and the lowest empty state are means over any states that are degenerate with them. Those within 0.3 eV can differ, since a flatter band nearby can outweigh that state.", "The rest of the states lies in shells that aren't named, such as most elements' outer s, or in no orbital, as between the atoms.", "These states are calculated without spin–orbit coupling, which would split Te 5p."], "caution": "The crystal's structure or ground state is in some doubt; see the notes after the results.", "structure": {"cell": {"a": 3.966, "b": 11.694, "c": 5.599}, "sites": [["Ga", "1a", 0, 0, 0], ["Ga", "2g", 0, 0.3396, 0.0405], ["Ga", "2h", 0.5, 0.1565, 0.4978], ["P", "1c", 0.5, 0, 0.7597], ["P", "2g", 0, 0.1634, 0.2579], ["Te", "2h", 0.5, 0.3485, 0.7338], ["S", "1b", 0, 0.5, 0.2634]], "relaxed_in": "r²SCAN", "starting_structure": "a calculated one, made by putting other elements into a structure from the Materials Project or the Crystallography Open Database and relaxing it with the learned potential PET-OMat"}, "values": {"filled_shells": {"Ga 4s": {"electrons_per_atom": 1.1, "centre_eV": -7.4, "lower_mark_eV": -12.3, "upper_mark_eV": -4.1}, "Ga 4p": {"electrons_per_atom": 1.8, "centre_eV": null, "lower_mark_eV": null, "upper_mark_eV": -1.7}, "P 3p": {"electrons_per_atom": 3.7, "centre_eV": -3.5, "lower_mark_eV": -6.8, "upper_mark_eV": -1.4}, "Te 5s": {"electrons_per_atom": 1.7, "centre_eV": -10.96, "lower_mark_eV": -12.4, "upper_mark_eV": -5.4}, "Te 5p": {"electrons_per_atom": 4.1, "centre_eV": -2.62, "lower_mark_eV": -5.9, "upper_mark_eV": -0.7}, "S 3p": {"electrons_per_atom": 4.6, "centre_eV": -2.33, "lower_mark_eV": -5.5, "upper_mark_eV": -0.6}}, "shares_within_0.3_eV_of_the_valence_band_top_percent": {"S 3p": 47, "Te 5p": 36, "P 3p": 11, "Ga 4p": 3, "Te 5s": 1, "the rest": 2}, "shares_within_0.3_eV_of_the_conduction_band_bottom_percent": {"Ga 4s": 37, "Ga 4p": 18, "P 3p": 7, "Te 5p": 6, "S 3p": 6, "the rest": 26}, "shares_of_the_highest_filled_state_percent": {"S 3p": 56, "Te 5p": 38, "P 3p": 4, "Ga 4p": 1, "the rest": 2}, "shares_of_the_lowest_empty_state_percent": {"Ga 4s": 42, "Ga 4p": 14, "Te 5p": 6, "S 3p": 6, "P 3p": 5, "the rest": 27}}, "ground_state": {"method": "r²SCAN", "program": "our DFT code", "energy_above_hull_meV_per_atom": 46, "magnetic_order": "none"}, "notes_on_the_results": {"notes": ["Part of Ga 4p lies far down, among the s bands, which pull its lower mark down to −11.7 eV, and can pull its centre too, which comes out at −5.05 eV, so neither is given as a value.", "The remaining notes are on the crystal's structure and ground state.", "Without spin–orbit coupling, a narrow gap in r²SCAN of a compound of Sb, Te, Hg or Tl can be too wide as well as too narrow."]}, "run_times": {"this_property": ["Our DFT code, r²SCAN single point with density of states (11 atoms, 105 k-points, 700-point k-mesh for the density of states): 35 s on 16 vCPUs (AMD EPYC)."]}}